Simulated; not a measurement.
{"formula": "LuFe4Ge2", "space_group": "P4_2/mnm", "property": "electric field gradients and quadrupole couplings", "method": {"name": "r²SCAN", "program": "dft", "known_error": "In our tests on 74 crystals, none a known magnet or with a U, 83 quadrupole couplings lay typically 10% from the measured ones, but small ones can be far off, and in four salts with nearly degenerate d orbitals Fe's Mössbauer splittings were mostly 1.6 to 3 times too large."}, "notes": ["The gradients are for atoms at rest. Vzz is the tensor's principal value of largest size. A coupling is the size of eQVzz/h, for the isotope's tabulated quadrupole moment Q (Stone, IAEA, INDC(NDS)-0833, 2021).", "Spin–orbit coupling is left out, which can move the gradients at and beside Lu. In our tests it moved some heavy elements' by next to nothing, and Bi's in Bi₂Se₃ by over half.", "The gradients are those of the magnetic state, whose order, uneven filling of the orbitals or slight distortion can give a site a gradient or an asymmetry that the structure's symmetry forbids. Where it makes a site's atoms differ, the largest is given. An NQR line leaves out the hyperfine field of that order, which would split it.", "The remaining notes are on the crystal's structure and ground state.", "r²SCAN puts the magnetic metals Cr, Fe and Co too low in energy beside many of their compounds, so one that has been made can seem unstable, most of all where that element is among its competing phases.", "r²SCAN can give a metal moments that are too large, or that the real one lacks, and can choose the wrong order."], "caution": "Some of these results are doubtful; see the notes after them.", "values": {"sites": {"Lu": {"Vzz_1e21_V_per_m2": 6.2, "asymmetry": 0.75, "isotope": "175Lu", "quadrupole_coupling_size_MHz": 523, "highest_NQR_line_MHz": 105}, "Fe": {"Vzz_1e21_V_per_m2": -0.76, "asymmetry": 0.67}, "Ge": {"Vzz_1e21_V_per_m2": -2.38, "asymmetry": 0.22, "Vzz_axis": "at right angles to c", "isotope": "73Ge", "quadrupole_coupling_size_MHz": 11.3, "highest_NQR_line_MHz": 1.87}}}, "structure": {"cell": {"a": 7.677, "c": 3.519}, "sites": [["Lu", "2a", 0, 0, 0], ["Fe", "8i", 0.1536, 0.5777, 0], ["Ge", "4f", 0.2852, 0.2852, 0]], "relaxed_in": "r²SCAN", "starting_structure": "a calculated one from the Materials Project"}, "ground_state": {"method": "r²SCAN", "program": "dft", "energy_above_hull_meV_per_atom": 58, "magnetic_order": "ferromagnetic"}, "notes_on_the_results": {"notes": ["By Löwdin's projections, Ge's p orbital along the axis of Vzz holds 1.16 electrons, and the two across it 1.13 each on average. These counts move charge from anions to cations, so they compare only between sites with like neighbours, and to about 0.03 electron. In our tests an imbalance of under 0.2 electron followed the gradient poorly.", "At Lu and Fe, a coarser mesh of k-points may change the gradient by up to a quarter, or by 0.04 × 10²¹ V/m² where it is small.", "The remaining notes are on the crystal's structure and ground state.", "Another structure of this formula, one from the Materials Project in space group Pnnm, lies 30 meV per atom below the crystal."]}, "run_times": {"this_property": ["r²SCAN single point with electric field gradients, 2 runs (14 atoms, spin-polarised): 47 s (448 k-points) and 83 s (882 k-points) on 16 vCPUs (AMD EPYC).", "r²SCAN single point (14 atoms, 448 k-points, spin-polarised): 54 s on 16 vCPUs (AMD EPYC).", "Together these used 49 vCPU-minutes."]}}